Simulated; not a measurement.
{"formula": "Ni3V2O8", "space_group": "Cmce", "property": "vacancy", "of": {"defect": "V vacancy", "charge": 0}, "method": {"name": "r²SCAN+U (U = 2.4 eV on Ni and 1 eV on V) supercell, relaxed in a fixed cell", "program": "dft", "known_error": ""}, "notes": ["It is in a ferrimagnetic supercell of 78 atoms that repeats every 10.1 Å.", "With a U, the energy of elemental V has a shift that is fitted to measured formation enthalpies.", "In the compound the chemical potential of V is at most its element's, and wherever it is lower, the vacancy costs less by as much.", "Only the neutral defect was calculated, though in a crystal with a gap a charged one may cost less.", "The remaining notes are on the crystal's structure and ground state.", "In our tests on oxides of divalent Mn or Ni, the gap in r²SCAN with a U was mostly too narrow, by up to 1.8 eV.", "r²SCAN+U can choose the wrong magnetic order, or give one to a crystal that really has none."], "caution": "The crystal's structure or ground state is in some doubt; see the notes after the results.", "structure": {"cell": {"a": 5.92, "b": 11.402, "c": 8.238}, "sites": [["Ni", "4a", 0, 0, 0], ["Ni", "8e", 0.25, 0.1304, 0.25], ["V", "8f", 0, 0.124, 0.6188], ["O", "8f", 0, -0.0004, 0.2459], ["O", "8f", 0, 0.2489, 0.2298], ["O", "16g", 0.2338, 0.1187, 0.4992]], "relaxed_in": "r²SCAN+U (U = 2.4 eV on Ni and 1 eV on V)", "starting_structure": "a measured one from the Crystallography Open Database"}, "values": {"formation_energy_with_its_atom_put_in_its_element_eV": 11.68, "element_as": "V's fitted energy", "change_of_net_moment_muB": -1.0}, "ground_state": {"method": "r²SCAN+U", "program": "dft", "energy_above_hull_meV_per_atom": 0, "magnetic_order": "ferrimagnetic", "kind_of_order_is_decided_in_this_method": false}, "notes_on_the_results": {"notes": ["Relaxing moves the nearest atoms: 4 O by between 0.89 Å inwards and 0.29 Å outwards. That counts only the distance from the site, and the whole move is up to 1.73 Å. The distances that shorten by 0.4 Å or more, to under 3.6 Å, are 2 O–O from 2.78 to 1.36 Å, 1 Ni–O from 4.54 to 2.96 Å, 2 Ni–O from 3.53 to 2.98 Å, 1 O–O from 2.79 to 2.27 Å, 1 O–O from 4.21 to 2.80 Å and 1 O–O from 5.11 to 3.42 Å.", "The crystal's gap in r²SCAN+U is 2.83 eV, and the vacancy leaves 1.0 electrons in it, about 0.3 eV above the valence band, and 1.0 electrons in it, about 0.7 eV above the valence band, and 3.0 electrons in it, about 1.4 eV above the valence band, and 1.0 empty states in it, about 1.8 eV above the valence band. Further filled levels lie up to about 0.2 eV above the valence band.", "If V's charge in the crystal is +5, as was assumed, its vacancy leaves five holes. A U can hold them on single atoms, so relaxations were started with them on chosen atoms, and with none chosen. In the lowest, no single atom with a U takes up much of them. Every start ended in that state. No start put a lone hole on a single anion. Other placements may be lower.", "A learned potential (PET-OMat) gave DFT its first guess. It also pushed the atoms around this vacancy to look for other minima, and found five low ones, of which DFT took the three lowest. One of those led DFT to the form that counts. Such a search can miss a still lower one. Five further starting structures for DFT had a new bond or two between the vacancy's anions, or one anion moved into the empty site. Those gave no clearly lower form. Also relaxed: the same site from another pushed guess, 0.03 eV higher (its largest move is O's 1.76 Å, its shortest new contact is O–O at 1.35 Å and its highest filled level lies about 1.2 eV above the valence band); the same site from a starting structure with bonded anions, 0.32 eV higher (its largest move is O's 1.78 Å, its shortest new contact is O–O at 1.27 Å and its highest filled level lies about 0.9 eV above the valence band); the same site from another pushed guess, 0.39 eV higher (its largest move is O's 1.85 Å, its shortest new contact is O–O at 1.37 Å and its highest filled level lies about 1.2 eV above the valence band); the same site from a starting structure with bonded anions, 0.41 eV higher; the same site from a starting structure with bonded anions, 0.60 eV higher; the same site from a starting structure with an anion in the empty site, 1.69 eV higher.", "The remaining notes are on the crystal's structure and ground state.", "The magnetic order is undecided, since the lowest states are too close to rank with confidence.", "The gap depends on the order: in r²SCAN+U and on the same k-points, another state, with opposed spins and no net moment, has a gap that is 0.07 eV wider."]}, "run_times": {"this_property": ["The learned potential PET-OMat, relaxations of a supercell with a vacancy (77 atoms, 1 defect position): 2.0 min on 16 vCPUs (AMD EPYC).", "r²SCAN+U relaxation in a fixed cell, 18 runs (77 atoms, 8 k-points, spin-polarised): from 1.7 min (9 steps) to 7.1 min (23 steps) on 16 vCPUs (AMD EPYC), summing to 58 min.", "r²SCAN+U single point (26 atoms, 24 k-points, spin-polarised): 23 s on 4 vCPUs (AMD EPYC).", "r²SCAN+U single point (26 atoms, 72 k-points, spin-polarised): 37 s on 16 vCPUs (AMD EPYC).", "r²SCAN+U relaxation in a fixed cell, 8 runs (8 k-points, spin-polarised): from 77 s (78 atoms, 5 steps) to 4.7 min (77 atoms, 16 steps) on 16 vCPUs (AMD EPYC), summing to 22 min.", "r²SCAN+U single point, 2 runs (77 atoms, 24 k-points, spin-polarised): 2.0 min each on 16 vCPUs (AMD EPYC).", "Together these used 23 vCPU-hours.", "Its runs, timed or not, include those on the perfect crystal, but not any shared ones behind its element's energy."]}}